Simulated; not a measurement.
{"material": "amorphous SiO₂/largely crystalline HfO₂ with an oxide layer of 75% Dy and 25% Ti", "family": "dipole layers between amorphous silica and largely crystalline hafnia", "design": {"dopant": "Dy", "codopant": "Ti", "share": 25}, "added_cations_1e14_per_cm2": {"Dy": 5.44, "Ti": 1.81}, "method": "Learned potentials made this structure. NEP89 quenched the two films, and PET-MAD relaxed them, and then, with every mass set to 25 u, melted the middle of the stack at 5000 K, held it at 3200 K for 4.5 ps, cooled it to 1400 K in 9 ps and then to 100 K, and relaxed it. r²SCAN in our DFT code at 500 eV (PAW, Γ point, dipole correction) then relaxed it for up to 12 steps, towards 0.12 eV/Å. Atoms tagged 0 stayed where the potentials put them, and those tagged 2 moved as one body. The undoped stacks' and crystalline oxides' values were calculated beforehand in our DFT code, with the same PAW files. A threshold shift is the vacuum step of a blank, which is the same stack with a layer of HfO₂, less this stack's. The learned potential is poor for open 4f shells, so it melted Y in place of Dy, and only the DFT relaxation tells the two apart. There Dy is trivalent, with its 4f electrons held in the core, so their levels are left out of the gap.", "check_against_measurements": "This method missed its check: for six elements, differences between mean shifts were 0.32 V off, where 0.25 was allowed and predicting no change gives 0.44. That supports a large change's direction, and not its size. The other quantities are unchecked. Measured with Dy alone, in other stacks: about −0.25 V from a 1 nm cap, of which an unknown share reached the interface (Van Elshocht et al., Journal of Vacuum Science and Technology B 27, 209, 2009). Measured with Ti alone, in other stacks: about +0.25 V for 1 nm of its oxide (Maeng et al., Applied Physics Letters 96, 082905, 2010).", "limits": "There is no silicon channel, gate metal or fixed charge, and the layer was put at the interface by hand. The potentials have no explicit long-range electrostatics. PET-MAD's energies favour large dipoles more than r²SCAN's do, so it probably exaggerates differences between layers. The slab's free faces can set its gap. The melt's height is fixed by an assumed volume for each oxide, which the added thickness mostly repeats.", "note": "This is one small glass. Its step scatters from glass to glass by 0.6 to 1.2 V, depending on the layer, so only the mean of many is a prediction. A state's shares are as our DFT code divides it among the atoms, and another division would give other shares.", "caution": "Some of these results are doubtful; see the notes after them.", "zero_of_the_shifts": "The blank only adds HfO₂ to HfO₂, which should shift nothing, yet its vacuum step lies 0.26 ± 0.05 V from that of the stack with no layer, for an unknown cause. So the zero of these shifts is unsure by about that much, and those from the blank were mostly more negative than the measured ones. This layer's mean shift is negative from the blank and positive from the stack with no layer, so the calculation doesn't show which way it moves a threshold.", "threshold_shift_of_all_cells_V": {"mean": -0.188, "standard_error": 0.069, "cells": 127, "mean_from_the_stack_with_no_layer": 0.077}, "r2SCAN": {"vacuum_step_hafnia_less_silica_eV": -2.363, "slab_gap_eV": 3.245, "highest_filled_state_shares": {"O": 0.95, "Si": 0.03, "Hf": 0.0, "Dy": 0.01, "Ti": 0.0}, "lowest_empty_state_shares": {"O": 0.21, "Si": 0.01, "Hf": 0.0, "Dy": 0.01, "Ti": 0.77}, "threshold_shift_V": -0.023, "largest_force_left_eV_per_angstrom": 0.09, "dopants": {"Dy": {"effective_coordination_number": 5.41, "oxygen_bond_angstrom": 2.271, "share_of_its_oxygens_on_Si": 0.54, "share_of_its_oxygens_on_Hf": 0.58}, "Ti": {"effective_coordination_number": 4.07, "oxygen_bond_angstrom": 1.861, "share_of_its_oxygens_on_Si": 0.62, "share_of_its_oxygens_on_Hf": 0.25}}, "Si_O_Si_bridges": 38, "oxygens_on_one_Si": 20, "O_O_bonds": 0}, "structure_from_the_learned_potentials": {"cell_angstrom": [10.5, 10.5, 29.0], "elements": "O Si Si Si O O O Si O O O Si Si O Si O Si Si Si O Si O O Si O O O Si Si O O O O O Si O O Si O O Si O O O O Si O O Si O O O O Si O Si O O O Si Si O O Si O O O O O O O O Hf O O Hf O O O O Hf O O Hf Hf O Hf O O O Hf O Hf O O O O O Hf O Hf O O O Hf O O Hf O O Hf Hf O O Hf O O O O Hf Hf O O O O Hf O Hf O O Hf O O O Hf O O O Hf O Hf O O Hf O O O Dy Ti O Dy O O Dy Dy Dy O Dy O O Ti O O O O", "tags": "111000111110010001101110010110011100010110000011001010110000011100100001212122111212211222111112212121112212111121222211221111222212112222221121111111111111111111111", "positions_angstrom": [[2.728, 2.027, 11.74], [4.167, 2.341, 11.006], [6.36, 7.456, 9.136], [1.159, 3.825, 5.914], [6.919, 7.622, 5.93], [6.469, 1.469, 6.151], [10.273, 4.151, 9.858], [9.392, 3.536, 11.07], [6.628, 8.534, 12.694], [7.604, 0.084, 11.153], [5.591, 8.775, 9.744], [8.874, 3.632, 6.24], [10.361, 4.846, 8.415], [1.734, 10.193, 12.939], [3.841, 4.795, 5.718], [1.033, 4.197, 7.501], [7.846, 0.888, 6.829], [8.263, 1.007, 9.973], [4.562, 9.986, 9.934], [4.77, 3.497, 5.319], [5.933, 3.628, 13.343], [9.867, 0.772, 10.013], [3.589, 7.718, 14.093], [8.081, 8.376, 6.814], [1.217, 0.791, 8.151], [8.867, 4.705, 12.06], [1.856, 8.238, 7.332], [2.968, 10.262, 16.356], [0.521, 10.441, 9.3], [8.982, 2.022, 6.533], [10.392, 9.069, 8.784], [5.214, 2.714, 12.213], [1.677, 2.959, 14.206], [5.885, 5.164, 12.963], [2.26, 1.358, 7.048], [3.602, 4.779, 7.317], [3.718, 9.927, 8.542], [7.708, 9.768, 12.596], [2.317, 4.683, 5.126], [8.206, 2.581, 10.448], [2.328, 9.425, 11.645], [7.567, 8.204, 8.373], [1.594, 2.268, 5.9], [10.159, 4.002, 5.288], [4.715, 6.122, 5.396], [6.066, 3.047, 6.202], [7.351, 3.12, 13.941], [4.861, 1.075, 10.186], [0.318, 7.854, 7.807], [0.245, 6.421, 8.581], [1.618, 10.049, 10.378], [8.157, 9.908, 6.273], [7.224, 0.127, 13.921], [4.162, 3.597, 8.26], [10.361, 2.718, 12.139], [5.58, 3.568, 16.233], [7.372, 3.883, 5.678], [3.384, 2.216, 7.861], [7.768, 0.681, 8.414], [3.17, 9.232, 7.165], [5.41, 7.195, 6.406], [4.077, 3.581, 9.895], [6.852, 6.507, 10.29], [2.37, 7.077, 13.206], [5.585, 6.609, 7.921], [2.811, 0.039, 6.272], [3.905, 9.626, 11.411], [9.612, 7.793, 6.686], [8.996, 4.578, 7.562], [4.389, 8.449, 6.474], [5.712, 3.369, 7.774], [3.957, 0.399, 15.274], [4.246, 0.076, 23.446], [2.602, 5.22, 15.687], [5.718, 0.077, 22.061], [3.022, 0.242, 19.691], [2.954, 8.833, 23.818], [8.238, 7.075, 21.866], [1.597, 9.557, 15.772], [7.336, 7.048, 18.018], [0.466, 2.042, 17.618], [8.242, 3.576, 21.867], [6.992, 8.818, 20.117], [4.246, 3.576, 23.448], [6.83, 5.329, 22.352], [4.803, 7.222, 18.675], [0.485, 5.275, 18.432], [5.713, 7.077, 22.058], [0.147, 1.826, 23.869], [0.147, 8.828, 23.871], [0.117, 9.378, 14.185], [9.564, 5.574, 19.832], [8.381, 3.764, 19.831], [7.498, 1.772, 20.165], [1.758, 5.287, 20.22], [2.993, 0.077, 21.86], [5.394, 8.825, 23.874], [2.356, 8.84, 20.109], [9.498, 3.576, 23.449], [4.265, 5.089, 19.742], [1.58, 5.331, 22.346], [4.25, 1.968, 19.9], [9.24, 8.977, 15.646], [10.375, 0.863, 14.07], [1.583, 1.828, 22.345], [0.462, 7.08, 22.056], [6.48, 8.438, 15.991], [6.833, 1.826, 22.354], [3.844, 8.894, 16.811], [9.828, 0.708, 18.431], [5.83, 8.782, 17.91], [8.374, 7.219, 19.801], [5.718, 3.577, 22.061], [7.027, 5.446, 20.227], [1.582, 8.829, 22.344], [0.467, 0.078, 22.055], [0.145, 5.328, 23.871], [5.392, 5.328, 23.874], [9.902, 6.25, 17.028], [3.015, 3.503, 19.654], [9.496, 7.077, 23.448], [8.244, 0.07, 21.868], [1.782, 3.667, 18.021], [9.596, 8.719, 19.688], [7.032, 3.686, 18.476], [8.482, 10.377, 19.641], [2.991, 3.579, 21.864], [9.501, 0.074, 23.447], [8.204, 5.329, 23.822], [8.207, 1.829, 23.823], [8.355, 7.219, 16.093], [2.951, 5.333, 23.817], [8.466, 6.061, 14.517], [6.446, 2.179, 16.341], [6.832, 8.827, 22.351], [2.986, 7.086, 21.862], [0.466, 3.579, 22.056], [2.954, 1.83, 23.817], [4.243, 7.079, 23.446], [5.395, 1.826, 23.874], [3.09, 6.932, 19.739], [7.291, 10.398, 17.913], [8.204, 8.826, 23.824], [5.835, 5.337, 18.445], [1.924, 6.742, 18.143], [4.774, 10.232, 18.841], [2.58, 5.478, 12.995], [8.178, 0.828, 15.787], [1.202, 1.711, 12.94], [1.715, 1.814, 20.156], [5.908, 1.709, 18.515], [9.194, 9.104, 12.753], [2.385, 0.688, 17.635], [5.219, 9.261, 14.365], [7.409, 6.444, 12.319], [9.257, 3.984, 14.198], [6.208, 5.064, 16.402], [2.286, 7.405, 16.099], [2.097, 7.824, 11.795], [4.819, 3.531, 14.708], [2.963, 4.278, 14.326], [9.929, 3.416, 18.666], [9.763, 2.444, 16.082], [4.622, 3.541, 17.588], [1.052, 7.423, 14.145]]}, "structure_after_r2SCAN": {"cell_angstrom": [10.5, 10.5, 29.0], "elements": "O Si Si Si O O O Si O O O Si Si O Si O Si Si Si O Si O O Si O O O Si Si O O O O O Si O O Si O O Si O O O O Si O O Si O O O O Si O Si O O O Si Si O O Si O O O O O O O O Hf O O Hf O O O O Hf O O Hf Hf O Hf O O O Hf O Hf O O O O O Hf O Hf O O O Hf O O Hf O O Hf Hf O O Hf O O O O Hf Hf O O O O Hf O Hf O O Hf O O O Hf O O O Hf O Hf O O Hf O O O Dy Ti O Dy O O Dy Dy Dy O Dy O O Ti O O O O", "tags": "111000111110010001101110010110011100010110000011001010110000011100100001212122111212211222111112212121112212111121222211221111222212112222221121111111111111111111111", "positions_angstrom": [[2.679, 2.043, 11.71], [4.122, 2.32, 10.955], [6.361, 7.444, 9.112], [1.159, 3.825, 5.914], [6.919, 7.622, 5.93], [6.469, 1.469, 6.151], [10.316, 4.122, 9.842], [9.374, 3.545, 11.016], [6.553, 8.528, 12.533], [7.555, 0.086, 11.058], [5.576, 8.739, 9.746], [8.874, 3.632, 6.24], [10.361, 4.846, 8.415], [1.667, 10.156, 12.842], [3.841, 4.795, 5.718], [1.033, 4.197, 7.501], [7.846, 0.888, 6.829], [8.267, 1.02, 9.94], [4.558, 9.958, 9.926], [4.77, 3.497, 5.319], [5.901, 3.606, 13.215], [9.869, 0.768, 10.031], [3.557, 7.658, 13.817], [8.081, 8.376, 6.814], [1.217, 0.791, 8.151], [8.824, 4.736, 11.952], [1.856, 8.238, 7.332], [2.892, 10.335, 16.014], [0.512, 10.446, 9.283], [8.982, 2.022, 6.533], [10.392, 9.069, 8.784], [5.2, 2.644, 12.133], [1.612, 2.911, 14.172], [5.819, 5.132, 12.813], [2.26, 1.358, 7.048], [3.602, 4.779, 7.317], [3.718, 9.927, 8.542], [7.651, 9.739, 12.458], [2.317, 4.683, 5.126], [8.196, 2.591, 10.4], [2.312, 9.406, 11.565], [7.567, 8.204, 8.373], [1.594, 2.268, 5.9], [10.159, 4.002, 5.288], [4.715, 6.122, 5.396], [6.066, 3.047, 6.202], [7.324, 3.131, 13.827], [4.814, 1.049, 10.166], [0.318, 7.854, 7.807], [0.245, 6.421, 8.581], [1.669, 10.104, 10.312], [8.157, 9.908, 6.273], [7.165, 0.118, 13.758], [4.162, 3.597, 8.26], [10.305, 2.747, 12.136], [5.474, 3.573, 16.042], [7.372, 3.883, 5.678], [3.384, 2.216, 7.861], [7.768, 0.681, 8.414], [3.17, 9.232, 7.165], [5.41, 7.195, 6.406], [4.049, 3.584, 9.889], [6.869, 6.449, 10.21], [2.307, 7.007, 12.973], [5.585, 6.609, 7.921], [2.811, 0.039, 6.272], [3.905, 9.599, 11.426], [9.612, 7.793, 6.686], [8.996, 4.578, 7.562], [4.389, 8.449, 6.474], [5.712, 3.369, 7.774], [3.752, 0.484, 14.839], [4.259, 0.14, 23.107], [2.602, 5.239, 15.432], [5.732, 0.141, 21.722], [2.981, 0.304, 19.362], [2.967, 8.898, 23.479], [8.252, 7.14, 21.528], [1.535, 9.519, 15.574], [7.259, 7.091, 17.748], [0.455, 2.115, 17.279], [8.255, 3.64, 21.529], [6.998, 8.874, 19.795], [4.259, 3.641, 23.11], [6.843, 5.394, 22.014], [4.707, 7.283, 18.292], [0.459, 5.314, 18.138], [5.726, 7.142, 21.72], [0.16, 1.89, 23.53], [0.16, 8.892, 23.532], [0.05, 9.324, 14.02], [9.555, 5.614, 19.552], [8.363, 3.819, 19.497], [7.511, 1.824, 19.838], [1.752, 5.331, 19.886], [3.006, 0.142, 21.521], [5.407, 8.89, 23.535], [2.312, 8.902, 19.796], [9.511, 3.64, 23.11], [4.248, 5.181, 19.473], [1.593, 5.395, 22.008], [4.225, 1.995, 19.64], [9.175, 9.012, 15.476], [10.292, 0.807, 13.977], [1.596, 1.893, 22.007], [0.475, 7.144, 21.717], [6.413, 8.443, 15.705], [6.846, 1.891, 22.015], [3.879, 9.028, 16.424], [9.787, 0.754, 18.022], [5.8, 8.843, 17.603], [8.388, 7.267, 19.474], [5.731, 3.642, 21.723], [7.02, 5.515, 19.911], [1.596, 8.893, 22.005], [0.48, 0.142, 21.716], [0.158, 5.392, 23.532], [5.405, 5.392, 23.536], [9.784, 6.26, 16.807], [3.043, 3.558, 19.277], [9.509, 7.142, 23.11], [8.257, 0.135, 21.529], [1.759, 3.73, 17.676], [9.592, 8.772, 19.327], [7.0, 3.751, 18.163], [8.491, 10.428, 19.289], [3.004, 3.643, 21.526], [9.514, 0.139, 23.109], [8.218, 5.394, 23.483], [8.22, 1.893, 23.484], [8.274, 7.276, 15.86], [2.964, 5.397, 23.479], [8.406, 6.099, 14.327], [6.343, 2.19, 16.131], [6.845, 8.891, 22.013], [3.0, 7.151, 21.524], [0.479, 3.644, 21.717], [2.968, 1.894, 23.478], [4.256, 7.143, 23.108], [5.408, 1.891, 23.536], [3.04, 6.994, 19.409], [7.26, 10.441, 17.609], [8.218, 8.891, 23.486], [5.802, 5.421, 18.183], [1.858, 6.811, 17.835], [4.726, 10.273, 18.53], [2.468, 5.405, 12.75], [8.169, 0.9, 15.534], [1.151, 1.688, 12.885], [1.697, 1.89, 19.805], [5.89, 1.734, 18.273], [9.122, 9.047, 12.606], [2.356, 0.763, 17.303], [5.106, 9.302, 14.096], [7.353, 6.442, 12.231], [9.223, 4.054, 14.066], [6.06, 5.09, 16.16], [2.372, 7.434, 15.824], [2.024, 7.809, 11.595], [4.737, 3.512, 14.53], [2.901, 4.236, 14.099], [9.934, 3.441, 18.397], [9.697, 2.583, 15.823], [4.527, 3.534, 17.408], [1.024, 7.376, 13.96]]}, "notes_on_the_results": {"known_limit": "Where our DFT code holds a lanthanide's 4f shell in the core, it uses pslibrary's PAW files with an added f projector. That projector was set by agreement with VASP, so a repeat in VASP isn't wholly independent. "}, "run_times": ["melt and quench of 2 cells with the learned potential PET-MAD, 64 runs (165 atoms): 1,990 to 5,839 s each on 4 vCPUs (AMD EPYC, Intel Xeon).", "r²SCAN relaxation in our DFT code, 128 runs (165 atoms): 114 to 1,464 s each on 16 vCPUs (AMD EPYC, Intel Xeon).", "HSE06 single point in our DFT code, 4 runs (165 atoms): 517 to 882 s each on 16 vCPUs (AMD EPYC)."]}